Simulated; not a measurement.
{"formula": "NiMoO4", "space_group": "C2/m", "property": "surface energy and band edges", "of": {"face": "(1 1 0)", "termination": "half a plane of O, with Mo at 1.71 Å beneath it as cut"}, "method": {"name": "r²SCAN+U (U = 2.4 eV on Ni and 2.7 eV on Mo) on a slab, with HSE06 for the band edges that are marked so", "program": "dft", "known_error": "Magnets with a gap are untested, and on ten faces of other crystals ionisation energies were on average 0.8 eV too low in r²SCAN and 0.4 eV off in HSE06, and up to 1.7 and 1.1 too low. No slab in those tests had a U."}, "notes": ["The slab was started in the crystal's magnetic order, and no other was tried at the face.", "The moments are sizes, for each element's outermost atoms, however deep those lie. Each is within a sphere whose radius is about 0.4 of its atom's shortest bond, so a change in that bond at the face changes the value by that alone.", "The cut leaves half of one plane on each side, and a face that ends in a whole plane can have very different values.", "The cut breaks 8.4 Ni–O (1.99 Å) bonds per nm², for the two new faces together.", "With a U, the d or f electrons at a face may have several states, and no other was sought.", "The slab is bare and stoichiometric. A learned potential (PET-OMat) chose its cut and starting positions, from which r²SCAN+U relaxed it, with its middle held. A reconstruction may have been missed.", "The remaining notes are on the crystal's structure and ground state.", "In our tests on oxides of divalent Mn or Ni, the gap in r²SCAN with a U was mostly too narrow, by up to 1.8 eV.", "r²SCAN+U can choose the wrong magnetic order, or give one to a crystal that really has none."], "caution": "The crystal's structure or ground state is in some doubt; see the notes after the results.", "values": {"surface_energy_J_per_m2": 0.54, "ionisation_energy_eV": 7.98, "electron_affinity_eV": 4.85, "ionisation_energy_hse06_eV": 8.65, "electron_affinity_hse06_eV": 4.58, "gap_at_face_eV": 3.13, "tensile_surface_stress_averaged_over_directions_N_per_m": 1.1, "outer_atoms_move_out_from_slab_middle_A": {"O": 0.04}, "moment_within_spheres_of_topmost_atoms_μB": {"Ni": 1.66}, "their_moment_within_spheres_in_the_crystal_μB": {"Ni": 1.69}}, "structure": {"cell": {"a": 9.611, "b": 8.794, "c": 7.649, "beta": 114.04}, "sites": [["Ni", "4g", 0, 0.1856, 0], ["Ni", "4i", 0.1852, 0, 0.3426], ["Mo", "4h", 0, 0.2188, 0.5], ["Mo", "4i", 0.2194, 0, 0.8619], ["O", "4i", 0.1504, 0, 0.0604], ["O", "4i", 0.1529, 0, 0.5888], ["O", "8j", 0.0012, 0.1514, 0.7368], ["O", "8j", 0.1559, 0.3381, 0.5793], ["O", "8j", 0.1612, 0.3443, 0.0783]], "relaxed_in": "r²SCAN+U (U = 2.4 eV on Ni and 2.7 eV on Mo)", "starting_structure": "a calculated one from the Materials Project", "slab": {"atoms": 72, "thickness_A": 18.6, "surface_cell": {"a": 6.51, "b": 7.65, "gamma": 107.5}}}, "ground_state": {"method": "r²SCAN+U", "program": "dft", "energy_above_hull_meV_per_atom": 0, "magnetic_order": "ferromagnetic", "kind_of_order_is_decided_in_this_method": false}, "notes_on_the_results": {"notes": ["Another cut of this face gives 0.54 J/m².", "The remaining notes are on the crystal's structure and ground state.", "The magnetic order is undecided, since the lowest states are too close to rank with confidence.", "The gap depends on the order: in r²SCAN+U and on the same k-points, another state, with opposed spins and no net moment, has a gap that is 0.14 eV wider."]}, "run_times": {"this_property": ["The learned potential PET-OMat, first guess at the structure, which DFT may not use (24 atoms): 13 s on 4 vCPUs (AMD EPYC).", "The learned potential PET-OMat, screening and relaxations of candidate slabs, 4 runs: from 3.0 min (at most 96 atoms, 1 face) to 12 min (at most 96 atoms, 12 faces) on 16 vCPUs (AMD EPYC), summing to 28 min.", "r²SCAN+U relaxation in a fixed cell, 10 runs (spin-polarised, cell with vacuum): from 30 s (48 atoms, 9 k-points, 5 steps) to 2.5 min (72 atoms, 9 k-points, 9 steps) on 16 vCPUs (AMD EPYC), summing to 9.3 min.", "r²SCAN+U single point, 19 runs (spin-polarised): from 8 s (24 atoms, 48 k-points) to 99 s (72 atoms, 16 k-points, cell with vacuum) on 16 vCPUs (AMD EPYC), summing to 13 min.", "r²SCAN+U single point with band energies, 5 runs (72 atoms, spin-polarised, cell with vacuum): from 91 s (12 k-points, bands at 20 k-points) to 3.1 min (16 k-points, bands at 13 k-points) on 16 vCPUs (AMD EPYC), summing to 10 min.", "r²SCAN+U single point with band energies, 2 runs (24 atoms, bands at 1 k-point, spin-polarised): 13 s (18 k-points) and 17 s (32 k-points) on 4 vCPUs (AMD EPYC).", "HSE06 single point with band energies (24 atoms, 18 k-points, bands at 5 k-points, spin-polarised): 57 s on 16 vCPUs (AMD EPYC).", "HSE06 single point, 5 runs (48 atoms, 4 k-points, spin-polarised, cell with vacuum): 26 to 36 min each on 16 vCPUs (AMD EPYC), summing to 2.6 h.", "Together these used 58 vCPU-hours.", "These runs were for 5 cuts of its faces together."]}}